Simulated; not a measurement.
{"formula": "KLaCr2O8", "space_group": "P2_1/c", "property": "band gap", "method": {"name": "HSE06, without phonons or spin–orbit coupling, but for the values that name the coupling", "program": "dft", "known_error": "We have no test on chromates, and in our tests on 35 oxides of other early transition metals with wide gaps, HSE06 lay 1.0 eV above the measured edge of absorption on average."}, "notes": ["The chromate ion also absorbs light below this gap, by an excitation within the ion, so the gap is no edge of absorption.", "Coordinates of k are in the reciprocal axes of the conventional cell."], "structure": {"cell": {"a": 8.698, "b": 7.49, "c": 11.053, "beta": 92.63}, "sites": [["K", "4e", 0.0679, 0.1522, 0.3374], ["La", "4e", 0.4398, 0.6637, 0.655], ["Cr", "4e", 0.2152, 0.6648, 0.4107], ["Cr", "4e", 0.306, 0.1636, 0.6063], ["O", "4e", 0.0833, 0.5248, 0.3707], ["O", "4e", 0.1241, 0.1324, 0.6054], ["O", "4e", 0.1889, 0.7455, 0.0435], ["O", "4e", 0.235, 0.6817, 0.8051], ["O", "4e", 0.3526, 0.1594, 0.1908], ["O", "4e", 0.3592, 0.1874, 0.4674], ["O", "4e", 0.3828, 0.5617, 0.4374], ["O", "4e", 0.4038, 0.5012, 0.1769]], "relaxed_in": "r²SCAN", "starting_structure": "a measured one from the Crystallography Open Database"}, "values": {"band_gap_eV": 4.09, "gap_type": "direct", "valence_top_at": "zone-boundary point k = (0.5, 0, 0)", "conduction_bottom_at": "zone-boundary point k = (0.5, 0, 0)", "least_direct_gap_eV": 4.09, "band_gap_with_spin_orbit_eV": 4.09}, "ground_state": {"method": "r²SCAN", "program": "dft", "energy_above_hull_meV_per_atom": 0, "band_gap_eV": 2.92, "magnetic_order": "none"}, "notes_on_the_results": {"notes": ["The valence bands are as high at Γ, to within 0.01 eV.", "Spin–orbit coupling doesn't change the gap in r²SCAN on this structure, and so is taken not to change HSE06's."]}, "run_times": {"this_property": ["HSE06 single point with band energies (48 atoms, 18 k-points, bands at 9 k-points): 51 s on 32 vCPUs (AMD EPYC).", "r²SCAN+SOC single point with band energies (48 atoms, 18 k-points, with a search for the band edges over many further k-points): 60 s on 16 vCPUs (AMD EPYC).", "Together these used 43 vCPU-minutes.", "Of these, the runs added for a study of the band edges with spin–orbit coupling (methods run: r²SCAN+SOC) used 16 vCPU-minutes.", "A calculation may also rest on runs that weren't added for it."]}}